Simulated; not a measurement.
{"formula": "Y4ScMg5", "space_group": "P4/mmm", "property": "magnetic moments under pressure", "method": {"name": "r²SCAN, from cells of slightly less and more volume with the shape and atoms relaxed, at 0 K", "program": "dft", "known_error": "In our tests of r²SCAN on three strongly magnetic metals, the net moment's fall with pressure was within 12% of the measured one in two of them, but three times too small in YFe₂, and in 29 crystals whose d ln m/d ln V was 1 or more, another meta-GGA found no magnetic order in half, and typically differed by a factor of two in the rest."}, "caution": "The crystal's structure or ground state is in some doubt; see the notes after the results.", "structure": {"cell": {"a": 3.759, "c": 19.01}, "sites": [["Y", "2g", 0, 0, 0.1927], ["Y", "2g", 0, 0, 0.3972], ["Sc", "1a", 0, 0, 0], ["Mg", "1d", 0.5, 0.5, 0.5], ["Mg", "2h", 0.5, 0.5, 0.089], ["Mg", "2h", 0.5, 0.5, 0.2951]], "relaxed_in": "r²SCAN", "starting_structure": "a calculated one from the Alexandria database"}, "values": {"log_moment_slope_with_log_volume": 0.84, "hydrostatic_bulk_modulus_GPa": 45.2}, "ground_state": {"method": "r²SCAN", "program": "dft", "energy_above_hull_meV_per_atom": 6, "magnetic_order": "antiferromagnetic", "kind_of_order_is_decided_in_this_method": false}, "notes_on_the_results": {"notes": ["With 2% less and more volume (steps of 0.02 in ln V), and the shape and atoms relaxed, in the same magnetic order, the pressure changes by +0.93 and −0.87 GPa, which is a bulk modulus of 45.2 GPa. Each 1% of volume changes a by 0.36% and c by 0.29%.", "The integral of the spin density's size, which is 0.13 μB per atom, changes by −1.82% when squeezed and by +1.54% when stretched, so d ln m/d ln V is 0.84.", "The remaining notes are on the crystal's structure and ground state.", "The magnetic order is undecided, since the lowest states are too close to rank with confidence. DFT often gives a metal weak moments that the real one lacks, so this one's may not be real."]}, "run_times": {"this_property": ["r²SCAN relaxation in a fixed cell, 7 runs (20 atoms, 196 k-points, spin-polarised): from 49 s (1 step) to 91 s (3 steps) on 16 vCPUs (AMD EPYC), summing to 8.0 min."]}}